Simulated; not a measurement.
{"formula": "AsP", "space_group": "C2/m", "property": "orbital make-up of the electronic states", "method": {"name": "r²SCAN+rVV10, with Löwdin's projections of the states", "program": "our DFT code", "known_error": "In our tests on 61 crystals, our DFT code and VASP agreed within 0.05 eV on a centre and 1 point on a share nine times in ten, but another choice of orbitals often changes a share by 10 to 60% of itself, and typically moves a centre by 0.1 eV, or by 0.3 for an early metal's d and 0.7 for a metal's p."}, "notes": ["Our DFT code projects the states on free atoms' orbitals, made orthogonal by Löwdin's method, and our own script averages over energy, so counts and shares are approximate.", "A shell's centre is the mean energy of the middle 80% of its filled states, over all its element's atoms, and its marks are the means around their 10% and 90% points. Its count includes its share of the bonds, so a formally empty shell has one too.", "Energies are from the Fermi level, and states are counted down to −17 eV. A shell may have gaps between its marks, so its centre is a mean and needn't be a level. Weight in a distant band can pull a mark far out, and the centre too.", "Densities of states are of both spins, and are converged to about 5%, except beside narrow peaks and in dips. Those at the Fermi level are averaged over about 0.1 eV, so beside a steep edge they take in its tail.", "The rest of the states lies in shells that aren't named, such as most elements' outer s, or in no orbital, as between the atoms."], "caution": "The crystal's structure or ground state is in some doubt; see the notes after the results.", "structure": {"cell": {"a": 10.958, "b": 3.417, "c": 5.94, "beta": 122.3}, "sites": [["As", "4i", 0.1722, 0, 0.338], ["P", "4i", 0.3127, 0, 0.143]], "relaxed_in": "r²SCAN+rVV10", "starting_structure": "a calculated one from the Alexandria database"}, "values": {"filled_shells": {"As 4s": {"electrons_per_atom": 1.8, "centre_eV": -11.13, "lower_mark_eV": -15.1, "upper_mark_eV": -4.4}, "As 4p": {"electrons_per_atom": 3.1, "centre_eV": -4.33, "lower_mark_eV": -10.4, "upper_mark_eV": -2.0}, "P 3p": {"electrons_per_atom": 3.3, "centre_eV": -4.67, "lower_mark_eV": -10.9, "upper_mark_eV": -1.9}}, "states_at_the_fermi_level_per_eV_per_atom": 0.057, "mean_states_per_eV_per_atom_in_ranges_from_the_fermi_level": {"−1.5 to 0 eV": 0.12, "−0.3 to 0 eV": 0.047, "0 to 0.3 eV": 0.1, "0 to 1.5 eV": 0.37}, "shares_at_the_fermi_level_percent": {"As 4p": 43, "P 3p": 36, "As 4s": 6, "the rest": 14}, "states_at_the_fermi_level_per_eV_per_atom_of_its_element": {"As 4s": 0.007, "As 4p": 0.049, "P 3p": 0.041}}, "ground_state": {"method": "r²SCAN+rVV10", "program": "our DFT code", "energy_above_hull_meV_per_atom": 56, "magnetic_order": "none"}, "notes_on_the_results": {"notes": ["Within 1.5 eV of the Fermi level the density of states, per eV and atom and averaged over about 0.1 eV, is highest (0.78) at the upper end of that range. Within 1.5 eV of the Fermi level it is lowest (0.041) at −0.05 eV.", "The remaining notes are on the crystal's structure and ground state.", "Another structure of this formula, one from the Materials Project in space group C2/m too but with its atoms arranged differently, lies 31 meV per atom below the crystal.", "The ground state's bands, in r²SCAN+rVV10, touch or overlap only slightly, and that functional can close a real gap."]}, "run_times": {"this_property": ["Our DFT code, r²SCAN+rVV10 single point with density of states (4 atoms, 11×11×11 k-mesh, 20×20×20 k-mesh for the density of states): 26 s on 16 vCPUs (AMD EPYC)."]}}